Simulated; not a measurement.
{"material": "ZrO2 with uncompensated vacancies on 1.56% of the O sites, as a (111) film at 0% biaxial strain", "wanted": "its permittivity, stiffness and piezoelectric constants", "series": ["ZrO2 with n uncompensated anion vacancies, in a cell of 32 formula units, as a (111) film at 0% strain: the number n changes", "Fluorite oxides with 1 uncompensated anion vacancy, in a cell of 32 formula units, as a (111) film at 0% strain: the host changes", "ZrO2 with 1 uncompensated anion vacancy, in a cell of 32 formula units, as a (111) film: the strain changes"], "method": "Plane-wave PAW DFT in our DFT code, at 0 K, in a neutral periodic cell of 32 formula units, Zr32O63, with a smooth cutoff centred at 570 eV (510 in HSE06). Structures were searched with the learned potential PET-MAD, and relaxed on the forces of r²SCAN+rVV10. Vacancies and guest anions are on the lowest sites that a search of each stress-free phase found. The search for the tetragonal phase leans against forms in which Hf and Zr lose their eighth bond, so such a form can lie lower. The film is a bulk cell with no surfaces, whose plane is held at this strain from the same composition's stress-free polar phase (positive is tensile). It can stretch and shear out of that plane. The other phases are clamped to that plane, each in the lowest of the orientations that fit it best. One that wasn't found may last in an orientation that fits less well. Values in r²SCAN, PBEsol and LDA are each relaxed again in that functional, on its own lattice. Gaps are between the last filled and the first empty level on four k-points that include Γ, after a search for lower electronic states, and HSE06's are on the r²SCAN+rVV10 structures. Optical permittivities and Born charges are by perturbation theory, on k-points that our DFT code refines. The ions' harmonic response, the stiffness and the Berry phases are by finite differences on the k-point (¼, ¼, ¼).", "definitions": "Permittivities are relative and at fixed strain, stiffnesses are at fixed field, and piezoelectric constants are the proper ones. All are those of one domain, with no part from moving walls, hopping defects or a change of phase. Axes 1, 2 and 3 are x, y and z, which lie along or near each cell's a, b and c. In the polar phase a is the long axis, and c points along the polarisation as counted from the fluorite structure. The tetragonal phase has a cell like the fluorite's, and its fourfold axis is that of its largest shift, which is usually a. d33f is along the normal of the film, with the plane across it clamped. A mean is a third of the trace. Stiffnesses are the slopes of the stress in the strained state, and C13 is that of σ3. The effective polar frequency is that at which one vibration with all the Born charges' strength would give the ions' part of the permittivity. The shifts are means along axis 3, for a field or a strain along it, and linearity is tested only there. Coordinations are Hoppe's effective ones.", "known_errors": ["Mean errors of r²SCAN+rVV10 against measurements at room temperature, with marks that were set beforehand: monoclinic and polar fluorites' static permittivity, 17% on 4 values (mark 25%); bulk yttria-stabilised zirconia's static permittivity, 21% on 4 values (mark 20%) and 44% on 1 change with doping, which misses; doped tetragonal and cubic films' static permittivity, 41% on 6 values (mark 25%), which misses; yttria-stabilised zirconia's optical permittivity, 9% on 1 value (mark 10%).", "For HfO2 and its alloys alone, the sizes were off by these amounts: static permittivity −31 to +145% (8 values).", "For ZrO2 and its alloys alone, the sizes were off by these amounts: static permittivity −11 to +27% (6 values); optical permittivity +9% (1 value).", "Laboratories differ by up to about half on these permittivities. Stiffnesses, piezoelectric constants, strained films and uncompensated vacancies weren't checked against measurements.", "Against denser k-meshes, in one or two doped cells, the semilocal permittivities, stiffnesses and e33 moved by 0.2% at most, and the shears' e by under 2%, but the one k-point splits tetragonal HfO2's two equal principal values by up to 6%.", "In 16 polar cells VASP, along our DFT code's patterns of shifts, differed on average by 2.9% in the ions' part of ε33, 3.7% in e33 and 0.6% in C33.", "In 3 doped hafnias, the standard deviation between two or three quasi-random arrangements was 0 to 2% in the monoclinic phase's mean static permittivity, 1 to 5% in the polar one's, 18 to 39% in the tetragonal one's and 7 to 43% in e33.", "In 5 doped zirconias, the standard deviation between two or three quasi-random arrangements was 0 to 1% in the monoclinic phase's mean static permittivity, 1 to 10% in the polar one's, 2 to 7% in the tetragonal one's and 3 to 32% in e33."], "phases": {"polar orthorhombic (Pca2₁)": {"mean_static_permittivity": {"r²SCAN+rVV10": 25.0, "r²SCAN": 25.8, "PBEsol": 26.3, "LDA": 24.5}, "static_permittivity_normal_to_the_film": {"r²SCAN+rVV10": 25.2, "r²SCAN": 25.9, "PBEsol": 26.5, "LDA": 24.7}, "static_permittivity_11_22_33": {"r²SCAN+rVV10": [21.6, 26.8, 26.7], "r²SCAN": [22.0, 27.8, 27.6], "PBEsol": [22.8, 28.7, 27.4], "LDA": [21.5, 26.7, 25.5]}, "mean_optical_permittivity": {"r²SCAN+rVV10": 5.28, "r²SCAN": 5.25, "PBEsol": 5.79, "LDA": 5.78}, "e33_C_per_m2": {"r²SCAN+rVV10": -1.84, "r²SCAN": -1.64, "PBEsol": -1.73, "LDA": -1.98}, "e31_C_per_m2": {"r²SCAN+rVV10": -1.57, "r²SCAN": -1.8, "PBEsol": -1.44, "LDA": -1.13}, "e32_C_per_m2": {"r²SCAN+rVV10": -1.88, "r²SCAN": -1.86, "PBEsol": -1.76, "LDA": -1.69}, "e15_C_per_m2": {"r²SCAN+rVV10": -0.23, "r²SCAN": -0.27, "PBEsol": -0.23, "LDA": -0.17}, "e24_C_per_m2": {"r²SCAN+rVV10": 0.72, "r²SCAN": 0.73, "PBEsol": 0.77, "LDA": 0.76}, "d33f_pm_per_V": {"r²SCAN+rVV10": -2.26, "r²SCAN": -2.33, "PBEsol": -2.1, "LDA": -1.9}, "C11_C22_C33_GPa": {"r²SCAN+rVV10": [376, 380, 356], "r²SCAN": [356, 381, 364], "PBEsol": [366, 368, 345], "LDA": [399, 385, 351]}, "C23_C13_C12_GPa": {"r²SCAN+rVV10": [122, 110, 149], "r²SCAN": [122, 104, 138], "PBEsol": [121, 112, 148], "LDA": [128, 128, 167]}, "C44_C55_C66_GPa": {"r²SCAN+rVV10": [87, 90, 127], "r²SCAN": [86, 84, 122], "PBEsol": [81, 85, 121], "LDA": [86, 94, 131]}, "gap_eV": {"r²SCAN+rVV10": 1.69, "r²SCAN": 1.67, "PBEsol": 1.35, "LDA": 1.32, "HSE06": 2.32}, "lattice_constants_A": {"r²SCAN+rVV10": [5.268, 5.062, 5.075], "r²SCAN": [5.281, 5.074, 5.09], "PBEsol": [5.252, 5.052, 5.062], "LDA": [5.211, 5.017, 5.021]}, "what_explains_them_in_r²SCAN+rVV10": {"volume_per_cation_site_A3": 33.83, "density_g_per_cm3": 6.024, "by_element": {"Zr": {"coordination": 6.6, "bond_A": 2.145, "bader_charge_e": 2.65, "mean_born_charge_e": 5.34, "shift_against_O_pm_per_MV_per_cm": 0.88, "shift_against_O_pm_per_percent_of_strain": -1.32}, "O": {"coordination": 3.4, "bond_A": 2.144, "bader_charge_e": -1.35, "mean_born_charge_e": -2.71}}, "mean_stress_in_the_plane_GPa": 0.0, "anions'_mean_polar_shift_A": 0.298, "vacancies'_and_guest_anions'_sites": [{"what": "anion vacancy", "bonded_sites": ["Zr", "Zr", "Zr", "Zr"]}], "effective_polar_frequency_per_cm": 309, "ions'_part_of_the_permittivity_33": {"linear": 21.6, "between fields of ±1 MV/cm": 21.6}, "with_the_ions_clamped": {"e33_C_per_m2": 0.67, "C33_GPa": 413}, "ions'_part_of_e33_C_per_m2": {"linear": -2.51, "between strains of ±0.5%": -2.51}}}, "tetragonal (P4₂/nmc)": {"orientation": "It has its fourfold axis at about 55° to the film's normal.", "mean_static_permittivity": {"r²SCAN+rVV10": 48.9, "r²SCAN": 55.9, "PBEsol": 52.5, "LDA": 41.9}, "static_permittivity_normal_to_the_film": {"r²SCAN+rVV10": 49.9, "r²SCAN": 57.4, "PBEsol": 53.0, "LDA": 41.3}, "static_permittivity's_principal_values": {"r²SCAN+rVV10": [18.3, 61.3, 67.0], "r²SCAN": [18.1, 71.5, 78.1], "PBEsol": [19.6, 66.2, 71.7], "LDA": [20.1, 51.3, 54.2]}, "mean_optical_permittivity": {"r²SCAN+rVV10": 5.3, "r²SCAN": 5.27, "PBEsol": 5.82, "LDA": 5.86}, "gap_eV": {"r²SCAN+rVV10": 1.59, "r²SCAN": 1.61, "PBEsol": 1.18, "LDA": 1.04, "HSE06": 2.24}, "lattice_constants_A": {"r²SCAN+rVV10": [5.208, 5.079, 5.08], "r²SCAN": [5.229, 5.09, 5.091], "PBEsol": [5.186, 5.067, 5.068], "LDA": [5.128, 5.03, 5.031]}, "share_of_Hf_and_Zr_with_eight_bonds_of_those_that_vacancies_allow": {"r²SCAN+rVV10": 1.0, "r²SCAN": 1.0, "PBEsol": 1.0, "LDA": 1.0}, "what_explains_them_in_r²SCAN+rVV10": {"angles_deg": [89.7, 90.6, 90.5], "volume_per_cation_site_A3": 33.59, "density_g_per_cm3": 6.067, "by_element": {"Zr": {"coordination": 6.5, "bond_A": 2.154, "bader_charge_e": 2.66, "mean_born_charge_e": 5.4, "shift_against_O_pm_per_MV_per_cm": 2.34}, "O": {"coordination": 3.3, "bond_A": 2.154, "bader_charge_e": -1.35, "mean_born_charge_e": -2.74}}, "mean_stress_in_the_plane_GPa": 0.4, "anions'_mean_tetragonal_shift_along_a_b_c_A": [0.27, 0.0, 0.0], "vacancies'_and_guest_anions'_sites": [{"what": "anion vacancy", "bonded_sites": ["Zr", "Zr", "Zr", "Zr"]}], "effective_polar_frequency_per_cm": 210, "ions'_part_of_the_permittivity_33": {"linear": 58.8, "between fields of ±1 MV/cm": 58.6}}}, "monoclinic (P2₁/c)": {"orientation": "It has its long axis (when stress-free) at about 55° to the film's normal, its twofold axis at about 55° to the film's normal and the normal within its acute angle.", "mean_static_permittivity": {"r²SCAN+rVV10": 26.3, "r²SCAN": 26.4, "PBEsol": 26.0, "LDA": 25.8}, "static_permittivity_normal_to_the_film": {"r²SCAN+rVV10": 22.6, "r²SCAN": 22.5, "PBEsol": 22.9, "LDA": 23.2}, "static_permittivity's_principal_values": {"r²SCAN+rVV10": [17.1, 24.5, 37.5], "r²SCAN": [17.2, 24.8, 37.1], "PBEsol": [17.9, 24.7, 35.5], "LDA": [17.7, 24.1, 35.7]}, "mean_optical_permittivity": {"r²SCAN+rVV10": 5.06, "r²SCAN": 5.03, "PBEsol": 5.51, "LDA": 5.53}, "gap_eV": {"r²SCAN+rVV10": 1.71, "r²SCAN": 1.69, "PBEsol": 1.36, "LDA": 1.34, "HSE06": 2.35}, "lattice_constants_A": {"r²SCAN+rVV10": [5.09, 5.195, 5.399], "r²SCAN": [5.103, 5.208, 5.425], "PBEsol": [5.083, 5.187, 5.393], "LDA": [5.042, 5.145, 5.322]}, "what_explains_them_in_r²SCAN+rVV10": {"angles_deg": [85.1, 88.4, 90.5], "volume_per_cation_site_A3": 35.54, "density_g_per_cm3": 5.733, "by_element": {"Zr": {"coordination": 6.1, "bond_A": 2.131, "bader_charge_e": 2.65, "mean_born_charge_e": 5.31, "shift_against_O_pm_per_MV_per_cm": 0.52}, "O": {"coordination": 3.2, "bond_A": 2.134, "bader_charge_e": -1.35, "mean_born_charge_e": -2.7}}, "mean_stress_in_the_plane_GPa": 3.2, "vacancies'_and_guest_anions'_sites": [{"what": "anion vacancy", "bonded_sites": ["Zr", "Zr", "Zr", "Zr"]}], "effective_polar_frequency_per_cm": 293, "ions'_part_of_the_permittivity_33": {"linear": 12.9, "between fields of ±1 MV/cm": 12.9}}}}, "r²SCAN+rVV10_structure_of_the_polar_phase": {"cell_A": [[10.535, 0.001, 0.001], [-0.005, 10.124, 0.001], [-0.005, 0.001, 10.149]], "fractional_positions": {"Zr": "0.9837 0.9925 0.9986; 0.9836 0.9910 0.5016; 0.0176 0.7561 0.7481; 0.0159 0.7587 0.2493; 0.9842 0.4913 0.0011; 0.9845 0.4904 0.4990; 0.0151 0.2579 0.7505; 0.0153 0.2580 0.2495; 0.7636 0.9912 0.7532; 0.7653 0.9924 0.2499; 0.7361 0.7601 0.9993; 0.7340 0.7586 0.5010; 0.7653 0.4919 0.7499; 0.7655 0.4917 0.2501; 0.7341 0.2594 0.0005; 0.7346 0.2578 0.5005; 0.4843 0.9917 0.0001; 0.4852 0.9913 0.5001; 0.5158 0.7588 0.7498; 0.5159 0.7588 0.2493; 0.4847 0.4922 0.0003; 0.4848 0.4912 0.4997; 0.5159 0.2591 0.7504; 0.5149 0.2587 0.2500; 0.2653 0.9916 0.7493; 0.2653 0.9912 0.2501; 0.2340 0.7583 0.0002; 0.2351 0.7586 0.4992; 0.2661 0.4907 0.7496; 0.2655 0.4916 0.2499; 0.2343 0.2590 0.0004; 0.2346 0.2582 0.4997", "O": "0.8823 0.8554 0.6312; 0.8665 0.8548 0.3740; 0.8838 0.8534 0.1163; 0.9324 0.5930 0.8222; 0.8165 0.5893 0.5679; 0.9346 0.5892 0.3175; 0.8155 0.5891 0.0683; 0.8669 0.3558 0.8743; 0.8839 0.3558 0.6248; 0.8663 0.3552 0.3744; 0.8833 0.3562 0.1248; 0.9333 0.0862 0.8171; 0.8165 0.0889 0.5657; 0.9351 0.0881 0.3174; 0.8160 0.0914 0.0700; 0.6179 0.8950 0.8744; 0.6327 0.8942 0.6238; 0.6165 0.8941 0.3741; 0.6341 0.8949 0.1243; 0.6878 0.6643 0.8150; 0.5660 0.6603 0.5683; 0.6839 0.6603 0.3186; 0.5656 0.6623 0.0658; 0.6168 0.3967 0.8745; 0.6339 0.3945 0.6245; 0.6162 0.3936 0.3744; 0.6331 0.3948 0.1247; 0.6841 0.1631 0.8190; 0.5659 0.1606 0.5687; 0.6839 0.1599 0.3182; 0.5655 0.1610 0.0681; 0.3653 0.8565 0.8742; 0.3838 0.8554 0.6242; 0.3667 0.8557 0.3741; 0.3837 0.8560 0.1241; 0.4355 0.5894 0.8175; 0.3158 0.5890 0.5674; 0.4345 0.5896 0.3176; 0.3162 0.5899 0.0682; 0.3665 0.3557 0.8743; 0.3839 0.3555 0.6240; 0.3662 0.3559 0.3743; 0.3834 0.3560 0.1245; 0.4343 0.0894 0.8179; 0.3161 0.0893 0.5687; 0.4341 0.0897 0.3186; 0.3158 0.0898 0.0683; 0.1111 0.8908 0.8744; 0.1342 0.8940 0.6239; 0.1162 0.8943 0.3745; 0.1338 0.8946 0.1243; 0.1859 0.6593 0.8181; 0.0658 0.6601 0.5662; 0.1840 0.6611 0.3174; 0.0669 0.6597 0.0693; 0.1160 0.3943 0.8741; 0.1336 0.3933 0.6245; 0.1164 0.3939 0.3742; 0.1338 0.3950 0.1247; 0.1831 0.1591 0.8191; 0.0662 0.1597 0.5686; 0.1843 0.1607 0.3177; 0.0650 0.1635 0.0668"}}, "notes_on_the_results": {"doubts": ["In every method the monoclinic cell lies 33 to 42% of the way from the pure phase to the tetragonal phase, so its permittivity can be far from an undistorted one's."]}, "run_times": ["one phase's search with PET-MAD, and its r²SCAN+rVV10 relaxations in our DFT code, 3 runs (96 atoms): 53 to 91 s each on 4 vCPUs (AMD EPYC).", "r²SCAN+rVV10 single points in our DFT code with a vacancy on each distinct site, and relaxations with steps from PET-MAD, 3 runs (95 atoms): 290 to 429 s each on 4 vCPUs (AMD EPYC).", "one phase's r²SCAN+rVV10 relaxations in our DFT code as a clamped film, with starts and steps from PET-MAD, 3 runs (95 atoms): 513 to 839 s each on 8 vCPUs (AMD EPYC, Intel Xeon).", "r²SCAN+rVV10 relaxations and responses to fields and strains, for 3 phases, in our DFT code (95 atoms): 3,946 s on 16 vCPUs (Intel Xeon).", "the phases relaxed again in r²SCAN, in our DFT code, with steps from PET-MAD (95 atoms): 467 s on 8 vCPUs (AMD EPYC).", "r²SCAN relaxations and responses to fields and strains, for 3 phases, in our DFT code (95 atoms): 1,353 s on 16 vCPUs (AMD EPYC).", "the phases relaxed again in PBEsol, in our DFT code, with steps from PET-MAD (95 atoms): 266 s on 8 vCPUs (Intel Xeon).", "PBEsol relaxations and responses to fields and strains, for 3 phases, in our DFT code (95 atoms): 2,699 s on 16 vCPUs (Intel Xeon).", "the phases relaxed again in LDA, in our DFT code, with steps from PET-MAD (95 atoms): 361 s on 8 vCPUs (Intel Xeon).", "LDA relaxations and responses to fields and strains, for 3 phases, in our DFT code (95 atoms): 2,373 s on 16 vCPUs (Intel Xeon).", "HSE06 single points in our DFT code, with a search for lower electronic states (95 atoms): 610 s on 16 vCPUs (AMD EPYC)."]}